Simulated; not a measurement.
{"formula": "Mg2TaMoO6", "space_group": "P2_1/m", "property": "band gap and magnetic moments under pressure", "method": {"name": "r²SCAN+U (U = 2.7 eV on Mo), from cells of slightly less and more volume with the shape and atoms relaxed, at 0 K", "program": "our DFT code", "known_error": "In our tests of r²SCAN on nine mostly stiff crystals without moments, the gap's dE/d ln V was on average 1.0 eV from the measured one and its dE/dP 7 meV per GPa, though a soft crystal's error per GPa can be many times that, and those tests say nothing of a magnet's slopes."}, "notes": ["The slopes leave out spin–orbit coupling, which can change them.", "The remaining notes are on the crystal's structure and ground state.", "In r²SCAN+U, our DFT code puts Mo₂O₃, of which our lists have no measured sample, 0.2 eV per Mo below a mixture of Mo and MoO₂, with the metal at its fitted energy. VASP, whose U acts on other orbitals, puts it 0.1 eV above. So the energy of a reaction in which trivalent Mo changes its valence is unsure by a few tenths of an eV per Mo, which can bear on the energy above the hull.", "The gap in r²SCAN+U may be too narrow, but a U on Mo or W can also open a gap in a crystal that is really a metal.", "r²SCAN+U can choose the wrong magnetic order, or give one to a crystal that really has none."], "values": {"gap_slope_with_pressure_meV_per_GPa": -11.8, "gap_slope_with_log_volume_eV": 2.16, "least_direct_gap_slope_with_log_volume_eV": 1.87, "log_moment_slope_with_log_volume": 0.19, "hydrostatic_bulk_modulus_GPa": 183}, "structure": {"cell": {"a": 5.289, "b": 7.646, "c": 5.395, "beta": 91.21}, "sites": [["Mg", "2e", 0.0102, 0.25, 0.4658], ["Mg", "2e", 0.497, 0.25, 0.9533], ["Ta", "2a", 0, 0, 0], ["Mo", "2d", 0.5, 0, 0.5], ["O", "2e", 0.1278, 0.25, 0.0746], ["O", "2e", 0.3666, 0.25, 0.5942], ["O", "4f", 0.1559, 0.5681, 0.3162], ["O", "4f", 0.3143, 0.5671, 0.8354]], "relaxed_in": "r²SCAN+U (U = 2.7 eV on Mo)", "starting_structure": "a calculated one from the Alexandria database"}, "ground_state": {"method": "r²SCAN+U", "program": "our DFT code", "energy_above_hull_meV_per_atom": 86, "band_gap_eV": 2.43, "band_gap_with_spin_orbit_eV": 2.39, "magnetic_order": "antiferromagnetic"}, "notes_on_the_results": {"notes": ["With 2% less and more volume (steps of 0.02 in ln V), and the shape and atoms relaxed, in the same magnetic order, the pressure changes by +3.82 and −3.52 GPa, which is a bulk modulus of 183 GPa. Each 1% of volume changes a by 0.36%, b by 0.36% and c by 0.28%, and the angles too.", "The r²SCAN+U gap changes by −43 meV when squeezed and by +44 meV when stretched, so dE/d ln V is 2.16 eV and dE/dP is −11.8 meV per GPa.", "The least direct gap changes by −37 meV when squeezed and by +38 meV when stretched, so its dE/d ln V is 1.87 eV and its dE/dP is −10.2 meV per GPa.", "The integral of the spin density's size, which is 0.30 μB per atom, changes by −0.38% when squeezed and by +0.38% when stretched, so d ln m/d ln V is 0.19."]}, "run_times": {"this_property": ["Our DFT code, r²SCAN+U relaxation in a fixed cell, 7 runs (40 atoms, 96 k-points, spin-polarised): from 50 s (2 steps) to 5.5 min (4 steps) on 16 vCPUs, summing to 16 min.", "Our DFT code, r²SCAN+U single point with band energies, 3 runs (40 atoms, 96 k-points, spin-polarised): from 61 s (bands at 57 k-points) to 1.7 min (bands at 35 k-points) on 16 vCPUs, summing to 4.4 min.", "Together these used 5.5 vCPU-hours."]}}